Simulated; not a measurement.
{"formula": "La2MgCu2", "space_group": "P4/mbm", "property": "relaxed structure and formation energy", "method": {"name": "r²SCAN", "program": "dft", "known_error": "On alloys and other crystals with few anions or none in our tests, it missed measured formation enthalpies by 0.05 eV per atom and volumes by 1.5% on average."}, "notes": ["A learned potential took the relaxation's first steps, and DFT finished it. No distortion of lower symmetry was looked for, except any that an order of spins or orbitals brings, so the crystal may be unstable against one.", "The hull is built from a list of measured and predicted phases of these elements, in the same method. Most of those were relaxed by a learned potential and then loosely by DFT, which in a few left the potential's cell as it was.", "In our tests the cohesive energies of 22 transition metals missed by 0.4 eV per atom on average, and a compound carries its elements' errors in proportion.", "The states at the Fermi level are averaged over about 0.1 eV.", "The formation energy is relative to double hcp La, hcp Mg and fcc Cu.", "Our list of phases has no other structure of this formula, so none was compared."], "values": {"formation_energy_eV_per_atom": -0.176, "energy_above_hull_meV_per_atom": 0, "cohesive_energy_eV_per_atom": 3.65, "band_gap_eV": 0.0, "states_at_fermi_level_per_eV_per_atom": 0.92, "unenhanced_sommerfeld_coefficient_mJ_per_K2_per_mol_of_atoms": 2.18, "density_g_per_cm3": 5.78, "volume_Å3_per_atom": 24.68, "magnetic_order": "none", "dimensions_of_bonding": 3, "is_polar": false, "nearest_neighbours_Å": {"Cu–Cu": 2.67, "La–Cu": 3.05, "Mg–Cu": 3.19}, "neighbours": {"La": "6 Cu at 3.05 Å, 4 Mg at 3.53 Å and 3 La (2 at 3.87 and 1 at 3.90 Å)", "Mg": "4 Cu at 3.19 Å and 8 La at 3.53 Å", "Cu": "1 Cu at 2.67 Å, 6 La at 3.05 Å and 2 Mg at 3.19 Å"}, "shortest_distances_of_other_pairs_Å": {"Mg–Mg": 3.87}, "lowest_mixture_of_other_formulas": [{"formula": "LaCu", "space_group": "Pnma", "share_of_atoms": 0.4, "formation_energy_eV_per_atom": -0.162, "structure_is_from": "the Materials Project"}, {"formula": "LaCu2", "space_group": "P6/mmm", "share_of_atoms": 0.3, "formation_energy_eV_per_atom": -0.195, "structure_is_from": "the Materials Project"}, {"formula": "LaMg2", "space_group": "Fd-3m", "share_of_atoms": 0.3, "formation_energy_eV_per_atom": -0.15, "structure_is_from": "the Materials Project"}], "energy_above_that_mixture_meV_per_atom": -7}, "measured": ["Measured at an unlisted temperature: a = 7.921 Å and c = 3.963 Å (Zeitschrift für Naturforschung B 56, 239, 2001; COD 7222590). The relaxed volume is 0.8% smaller. In the measured cell, the relaxed fractional coordinates put every atom within 0.02 Å of its measured place.", "Measured: volume 24.86 Å³/atom (diffraction)."], "structure": {"cell": {"a": 7.986, "c": 3.869}, "sites": [["La", "4g", 0.1726, 0.6726, 0], ["Mg", "2b", 0, 0, 0.5], ["Cu", "4h", 0.3817, 0.8817, 0.5]], "relaxed_in": "r²SCAN", "before_relaxation": {"source": "a measured one from the Crystallography Open Database", "space_group": "P4/mbm", "cell": {"a": 7.921, "c": 3.963}, "sites": [["La", "4g", 0.1737, 0.6737, 0], ["Mg", "2b", 0, 0, 0.5], ["Cu", "4h", 0.3805, 0.8805, 0.5]]}}, "notes_on_the_results": {"notes": ["The relaxed crystal is itself among the listed phases, one from the Materials Project, and the Materials Project or the COD lists a sample in its space group.", "No lower state came from starting with parallel or opposed spins."]}, "run_times": {"relaxation_and_ground_state": ["r²SCAN single point, 9 runs (10 atoms): from 10 s (160 k-points, light settings) to 4.9 min (160 k-points, spin-polarised, light settings) on 4 vCPUs, summing to 10 min.", "r²SCAN single point, 3 runs (20 atoms, 96 k-points, spin-polarised, light settings): 19 to 52 s each on 16 vCPUs, summing to 1.7 min.", "r²SCAN relaxation (10 atoms, 160 k-points, 5 steps): 20 s on 16 vCPUs (AMD EPYC).", "r²SCAN single point with band energies (10 atoms, 180 k-points, bands at 109 k-points): 27 s on 16 vCPUs (AMD EPYC).", "Together these used 81 vCPU-minutes."]}}